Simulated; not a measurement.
{"formula": "RbNa2TaO4", "space_group": "I-42m", "property": "spin–orbit splittings at the band edges", "method": {"name": "r²SCAN with spin–orbit coupling", "program": "dft", "known_error": "In our tests on 11 semiconductors with no atom heavier than tellurium, r²SCAN's split-off energies were typically 5% under the measured ones (in Carrier and Wei, arXiv:cond-mat/0403409), while its gaps are usually too narrow, and its spin splittings have had only one test against measurement (Sakano et al., arXiv:1205.3005)."}, "notes": ["The bands, and so the gap, were made self-consistent with spin–orbit coupling, with no atom moved.", "Coordinates of k are in the reciprocal axes of the conventional cell.", "The remaining notes are on the crystal's structure and ground state.", "In a wide-gap oxide of Ti, V, Nb, Ta, Mo or W, the gap in r²SCAN is typically 0 to 15% below the measured edge of absorption, by our tests."], "values": {"r²SCAN_gap_without_the_coupling_eV": 4.6, "r²SCAN_gap_with_the_coupling_eV": 4.6, "valence_top_at": "zone-boundary point k = (0.5, 0.5, 0)", "conduction_bottom_at": "Γ", "valence_spin_splitting_meV": 0, "valence_spin_splitting_coefficient_α_eV_Å": "under 0.05", "conduction_spin_splitting_meV": 0, "conduction_spin_splitting_coefficient_α_eV_Å": "under 0.05"}, "structure": {"cell": {"a": 5.921, "c": 7.659}, "sites": [["Rb", "2a", 0, 0, 0], ["Na", "4d", 0, 0.5, 0.25], ["Ta", "2b", 0, 0, 0.5], ["O", "8i", 0.1815, 0.1815, 0.3605]], "relaxed_in": "r²SCAN", "starting_structure": "a calculated one from the Alexandria database"}, "ground_state": {"method": "r²SCAN", "program": "dft", "energy_above_hull_meV_per_atom": 35, "magnetic_order": "none"}, "notes_on_the_results": {"notes": ["Without the coupling, neither edge is a threefold level that lies clear of the other bands, so no split-off energy is given.", "Spins at the valence edge: the band's two branches lie within 1 meV of each other. Near the zone-boundary point k = (0.5, 0.5, 0) they have no splitting that is linear in k, or one with a coefficient under 0.05 eV Å.", "Spins at the conduction edge: the band's two branches lie within 1 meV of each other. Near Γ they have no splitting that is linear in k, or one with a coefficient under 0.05 eV Å."]}, "run_times": {"this_property": ["r²SCAN+SOC single point with band energies (8 atoms, 75 k-points, with a search for the band edges over many further k-points): 21 s on 16 vCPUs (Intel Xeon)."]}}